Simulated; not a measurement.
{"fragment": "Ir(CH3C(O)CC(CH3)O)(CO)2", "formula": "IrC7H6O4", "face": "Ir(211)", "about": "Part of a network of reactions for the thermal atomic layer deposition of Ir on itself. The slab was cut from the crystal at rev-vdW-DF2's lattice (a = 3.859 Å), and is 8.5 Å thick, with its lowest 50% of atoms held. It has (111) terraces three atoms wide, between (100) steps. In rev-vdW-DF2's tests of this slab with Cl, CO and an adatom, a finer k-mesh than the energies' moved an energy of adsorption by up to 0.008 eV (0.4%), a wider cell (where the site was the same) by 0.009 eV (0.5%), and more held layers by 0.02 eV (1.2%), where the percentages are of those energies' mean size.", "method": "Plane-wave PAW DFT. rev-vdW-DF2 made the structures and vibrations, from starts that learned potentials proposed, and r²SCAN+rVV10, optB88-vdW and RPBE are single points on those structures. optB88-vdW is close kin to rev-vdW-DF2, so their agreement shows little, and RPBE has no dispersion, so it binds large fragments too weakly. A star marks what is adsorbed. Each fragment is alone in its cell on a clean face, where a film that grows is crowded and rough. Energies are electronic, with no zero-point energy unless they say so. The slab is Ir120, with its lowest 60 atoms held, in a cell of 1.82 nm² by 27.5 Å, with a dipole correction. Its k-mesh is 2×2 shifted for structures and 2×2 shifted for energies, which are extrapolated from a Gaussian smearing of 0.2 eV. Each energy had a search for lower electronic states. rev-vdW-DF2's also tested for a magnet, and the other methods have spin only where it found one. Free molecules and solids were relaxed in rev-vdW-DF2 too, in cells and meshes of their own, and each method has one cutoff for them and the slab. Atoms count as bonded within 1.22 times the sum of their covalent radii plus 0.1 Å, and hollows of different stacking aren't told apart. Wavenumbers are with the slab held still, so by the reduced mass the stretch of a bond to one of its atoms is too low, by up to about half where that atom is much the lighter.", "search": "The learned potential PET-MAD relaxed 112 starts, which were made by docking it at random sites. It then tried 96 changes to the lowest. Another learned potential relaxed 144 more starts. DFT relaxed 4 of the proposed structures.", "known_errors": ["Against 9 binding energies of H, O and small molecules on Ru, Rh and Ir, derived from measurements, the mean absolute error was 0.33 eV (29% of the mean size) in rev-vdW-DF2, 0.49 (43%) in r²SCAN+rVV10, 0.33 (29%) in optB88-vdW and 0.29 (25%) in RPBE. In rev-vdW-DF2, all of them were too strong. RPBE's error is mostly that of NH₃ and two alkanes, which it binds too weakly or not at all. In rev-vdW-DF2, 7 differences between them of over 0.2 eV (0.61 on average) were 25% off, and 100% had the right sign. So rev-vdW-DF2 missed our pass mark (0.2 eV and 25%, with differences under 50% off and 85% right in sign). Trends between faces are barely tested. No measured case had a halogen, a precursor or a large ligand, or was on Mo or a compound.", "In all 26 whole reactions that were checked against tabulated enthalpies (of metal halides, carbonyls and RuO₄), all four methods put the way from the gaseous precursor to the film too far uphill, by a mean 1.6 to 1.9 eV a molecule (47% to 57% of the mean size). Their spread doesn't show this error, and how it's shared among the steps is unknown.", "A random 75 early fragments were searched again, about three times as hard and from another seed. In rev-vdW-DF2 that found a state over 0.1 eV lower (3% of a mean formation energy) in 6 of them, by at most 0.8 eV. The larger ones among them had had about 50 to 65 starts on PET-MAD, where later ones have 112."], "first_starts_that_became_something_else_on_PET-MAD": {"Ir(CH3C(O)CC(CH3)O)(CO)* + CO*": 11, "Ir(CO)2* + CH3C(O)CC(CH3)O*": 5, "Ir(CH3C(O)C(C(CH3)(O))CO)(CO)*": 1}, "formation_energy_eV": {"reaction": "Ir(solid) + 7 CH4(g) + 4 H2O(g) → Ir(CH3C(O)CC(CH3)O)(CO)2* + 15 H2(g)", "rev-vdW-DF2": 5.69, "r²SCAN+rVV10": 6.34, "optB88-vdW": 5.4, "RPBE": 8.47, "range": "3.07 eV, 47% of their mean size (0.94 eV without RPBE)", "signs": "agree"}, "in_rev-vdW-DF2": {"bonded": "Ir to 5 Ir; C to 2 Ir; O to 1 Ir; C to 1 Ir", "bonds_to_the_slab_Å": {"Ir1–Ir(s)": [2.68, 2.69, 2.71, 2.77, 2.83], "C8–Ir(s)": [2.08, 2.15], "O14–Ir(s)": [2.12], "C15–Ir(s)": [1.97]}, "own_bonds_Å": {"C2–C6": 1.51, "Ir1–O7": 2.2, "C6–O7": 1.26, "C6–C8": 1.47, "C8–C9": 1.45, "C9–C10": 1.5, "C9–O14": 1.28, "Ir1–C15": 2.16, "C15–O16": 1.18, "Ir1–C17": 1.88, "C17–O18": 1.16}, "bader_charge_e": -0.43, "bader_charges_e": {"Ir1": 0.45, "C2": 0.01, "C6": 0.83, "O7": -1.05, "C8": -0.29, "C9": 0.79, "C10": 0.01, "O14": -1.03, "C15": 0.81, "O16": -1.09, "C17": 0.96, "O18": -1.1}, "work_function_eV": {"clean": 5.53, "with_it": 5.06}, "d_band_centre_of_the_bonded_atoms_when_clean_eV": -2.11, "largest_move_of_a_slab_atom_Å": 0.12, "wavenumbers_cm-1": "41 54 60 66 82 91 96 105 120 124 143 168 190 201 213 244 276 279 293 392 409 421 462 476 490 512 535 576 618 629 824 945 968 990 1001 1006 1194 1272 1333 1340 1374 1409 1418 1427 1435 1461 1800 1983 2949 2951 3008 3010 3056 3062", "poses_and_their_eV_above_it_on_the_structures_mesh": [["Ir to 5 Ir; C to 2 Ir; O to 1 Ir; C to 1 Ir", 0.0], ["Ir to 5 Ir; O to 1 Ir; C to 2 Ir; C to 1 Ir", 0.14], ["Ir to 5 Ir; O to 1 Ir (×2); C to 1 Ir", 0.32]], "structure_Å": "Ir1 0.00 0.00 0.93; C2 0.03 -3.75 3.43; H3 0.10 -3.29 4.42; H4 -0.60 -4.64 3.45; H5 1.05 -4.04 3.14; C6 -0.46 -2.73 2.43; O7 0.27 -1.71 2.29; C8 -1.68 -2.97 1.63; C9 -2.98 -3.25 2.21; C10 -3.24 -3.15 3.68; H11 -2.91 -2.16 4.04; H12 -4.30 -3.29 3.89; H13 -2.66 -3.91 4.22; O14 -4.00 -3.50 1.48; C15 -1.85 0.52 1.93; O16 -2.14 0.44 3.07; C17 0.93 1.17 2.07; O18 1.44 1.86 2.85; Ir(s) -0.15 1.44 -1.32; Ir(s) 0.40 -1.27 -1.41; Ir(s) 2.29 0.52 -0.66; Ir(s) -2.45 0.99 0.12; Ir(s) -1.87 -1.72 -0.02; Ir(s) -1.29 -4.37 0.05; Ir(s) -3.75 -3.51 -0.63"}, "doubts": ["Some of these results are doubtful; see the notes after them."], "notes_on_the_results": {"doubts": ["In DFT 1 of its 4 starts didn't stay whole, and the lowest of those became Ir(CH3C(O)CC(CH3)O)(CO)* + CO*, so this minimum may be a high and short-lived one, whose energy is no guide to how strongly the face binds it."]}, "run_times": ["a search for a fragment's poses with the learned potential PET-MAD (138 atoms): 1,373 s on 16 vCPUs (AMD EPYC).", "relaxations with a learned potential, and not DFT (138 atoms): 46 s on one shared H100.", "rev-vdW-DF2 relaxation of a slab, 5 runs (120 to 138 atoms): 117 to 1,673 s each on 16 vCPUs (AMD EPYC, Intel Xeon).", "rev-vdW-DF2 single point on a slab, with a search for lower electronic states, 3 runs (120 to 138 atoms): 104 to 699 s each on 16 vCPUs (AMD EPYC).", "r²SCAN+rVV10 single point on a slab, with a search for lower electronic states, 2 runs (120 to 138 atoms): 311 to 473 s each on 16 vCPUs (AMD EPYC, Intel Xeon).", "optB88-vdW single point on a slab, with a search for lower electronic states, 2 runs (120 to 138 atoms): 120 to 153 s each on 16 vCPUs (AMD EPYC).", "RPBE single point on a slab, with a search for lower electronic states, 2 runs (120 to 138 atoms): 76 to 93 s each on 16 vCPUs (AMD EPYC).", "rev-vdW-DF2 force constants of an adsorbate by finite differences in the DFT code, 3 runs (138 atoms): 2,068 to 5,850 s each on 16 vCPUs (AMD EPYC, Intel Xeon)."]}